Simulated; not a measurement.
{"formula": "Ba6Y2PtRu3O18", "space_group": "P3m1", "property": "piezoelectric response", "method": {"name": "r²SCAN, from the Berry phases and stresses of strained cells, the Born charges and the vibrations at Γ, at 0 K, with those charges from Berry phases, and with the electronic permittivity in HSE06, in its magnetic order and averaged over that order's domains", "program": "dft", "known_error": "In our tests of r²SCAN on three crystals like wurtzite, d₃₃ was 2 to 20% from the measured one, and a soft crystal's coefficients, or those whose electrons' and atoms' parts largely cancel, can be much further off; none of those tests was on a magnet."}, "notes": ["Perturbation theory here doesn't take r²SCAN with spin, so the electronic permittivity, on which k² and g rest in part, is HSE06's. In our tests HSE06's electronic permittivity was 5% below the measured one in MnO, and 7 to 25% below PBEsol+U's in four oxides.", "The coefficients are the independent ones of one structural domain, in Voigt's notation, with x along a and y in the plane of a and b. e is for a held strain, and d for a free crystal. Both change sign in the inverted crystal.", "The values leave out spin–orbit coupling.", "The remaining notes are on the crystal's structure and ground state.", "The magnetic orders were compared without spin–orbit coupling, which is strong on Ru, and can change which is lowest.", "r²SCAN can choose the wrong magnetic order, or give one to a crystal that really has none."], "caution": "Some of these results are doubtful; see the notes after them.", "values": {"largest_longitudinal_e_C_per_m2": 0.58, "largest_longitudinal_d_pC_per_N": 2.4, "largest_shear_d_pC_per_N": null, "size_of_hydrostatic_d_pC_per_N": 3.0, "largest_longitudinal_g_mV_m_per_N": 8.5, "largest_thickness_coupling_k2_percent": 0.5, "largest_shear_thickness_coupling_k2_percent": 0.1, "largest_clamped_film_e31f_C_per_m2": 0.09, "largest_harvesting_figure_GPa": 0.04, "e_C_per_m2": {"e15": -0.01, "e22": 0.04, "e31": 0.3, "e33": 0.58}, "d_pC_per_N": null, "elastic_constants_GPa": {"C11": 207, "C12": 77.9, "C13": 86.5, "C33": 215, "C44": 12.4, "C14": -1.9}}, "structure": {"cell": {"a": 5.902, "c": 14.611}, "sites": [["Ba", "1a", 0, 0, 0], ["Ba", "1a", 0, 0, 0.4937], ["Ba", "1b", "1/3", "2/3", 0.1557], ["Ba", "1b", "1/3", "2/3", 0.8526], ["Ba", "1c", "2/3", "1/3", 0.3418], ["Ba", "1c", "2/3", "1/3", 0.6539], ["Y", "1a", 0, 0, 0.2472], ["Y", "1a", 0, 0, 0.751], ["Pt", "1b", "1/3", "2/3", 0.409], ["Ru", "1b", "1/3", "2/3", 0.5914], ["Ru", "1c", "2/3", "1/3", 0.0846], ["Ru", "1c", "2/3", "1/3", 0.9097], ["O", "3d", 0.1747, 0.8253, 0.3314], ["O", "3d", 0.1758, 0.8242, 0.6611], ["O", "3d", 0.4847, 0.5153, 0.5013], ["O", "3d", 0.5112, 0.4888, 0.9965], ["O", "3d", 0.8245, 0.1755, 0.1562], ["O", "3d", 0.824, 0.176, 0.8362]], "relaxed_in": "r²SCAN", "starting_structure": "a calculated one from the Materials Project"}, "ground_state": {"method": "r²SCAN", "program": "dft", "energy_above_hull_meV_per_atom": 3, "magnetic_order": "antiferromagnetic"}, "notes_on_the_results": {"notes": ["Strain coefficients, for a free crystal, as calculated but too unsure to count: d₁₅ = −0.8, d₂₂ = 0.3, d₃₁ = 0.3 and d₃₃ = 2.4 pC/N.", "The longitudinal e is largest in size along c, at +0.58 C/m². Of that, +0.12 comes from the electrons with the atoms held, and +0.46 from the atoms' shifts, to which the vibration at 71 cm⁻¹ (85% Ba, by kinetic energy) gives +0.28.", "A plate's most nearly longitudinal thickness vibration has a coupling k² of up to 0.5%, with the plate's normal along c. Along it, the static permittivity with the cell held is 32.3, and the stiffness against stretching is 215 GPa. A shear thickness vibration's k² is up to 0.1%, with the normal along (x, y, z) = (0.00, −0.81, 0.59). Its motion is along (x, y, z) = (0.00, 0.49, 0.87), with an e of 0.11 C/m² in size and a stiffness at zero field of 56.6 GPa. The static permittivity along that normal is 24.5.", "In a film that its substrate holds in the plane, the transverse coefficient e₃₁,f, which is the charge on its faces for a stretch in the plane, is up to 0.09 C/m² in size, with the film's normal along (x, y, z) = (0.00, −0.97, 0.25). With that normal, e₃₁,f is +0.09 C/m² for a stretch along (x, y, z) = (0.00, 0.25, 0.97), against +0.08 for one across that. Of the +0.09, +0.13 comes from the electrons with the atoms held, and −0.04 from the atoms' shifts. The harvesting figure e₃₁,f²/ε is under 0.1 GPa.", "The strain coefficients d are too unsure to count one by one, since together they would change by more than a quarter with C₁₁, C₂₂, … C₆₆ each 1 GPa stiffer and the vibrations stiffer by their likely error. Most of that change comes from the vibrations, the lowest of which is at 45 cm⁻¹. So stiffened, the largest shear coefficient would be 2.0 pC/N. The largest longitudinal d is less sensitive, and is 2.4 pC/N in size, with the field along c. A plate's largest voltage coefficient g is less sensitive, and is 8.5 mV m/N in size, with the field along c. The hydrostatic coefficient, which is the polarisation that an equal pressure on all sides gives, is less sensitive, and is 3.0 pC/N in size. For a field along the polar axis, in whichever sense gives the larger result, the least of the three principal strain coefficients is −0.3 pC/N. That is no further from zero than its error of 0.8 pC/N, so its sign isn't settled.", "Those oversensitive figures came out as follows: the largest shear coefficient 2.0 pC/N.", "For comparison, the crystal was relaxed again and calculated wholly in PBEsol, with a U of 3.5 eV on Ru. Its volume there is 2.0% smaller, and its space group is Cm. Its gap on the k-mesh is then 0.58 eV. That gives a largest longitudinal e of 0.83 C/m² and d of 5.7 pC/N, though a small error in the forces would change that d by more than a quarter. That relaxation, and any run in PBEsol with phonons or Berry phases, count in this record's times, but not in its values.", "The remaining notes are on the crystal's structure and ground state.", "Without a U, the gap in r²SCAN of a compound with moments on an open d shell can be several times too narrow."]}, "run_times": {"this_property": ["r²SCAN finite-difference Γ-point phonons with their ground state (60 atoms, 48 k-points, spin-polarised): 5.8 h on 16 vCPUs (Intel Xeon).", "r²SCAN single point with Berry-phase polarisation, 118 runs (60 atoms, spin-polarised): from 80 s (84 k-points) to 12 min (160 k-points) on 16 vCPUs, summing to 11 h.", "HSE06 single point (60 atoms, 12 k-points, spin-polarised): 2.1 min on 16 vCPUs (AMD EPYC).", "HSE06 DFPT permittivity and Born charges with their ground state (60 atoms, 12 k-points, further k-points of its own for the field's response, spin-polarised): 59 min on 32 vCPUs (Intel Xeon).", "PBEsol+U single point, 3 runs (60 atoms, spin-polarised): from 28 s (12 k-points) to 2.9 min (64 k-points) on 16 vCPUs (Intel Xeon), summing to 5.2 min.", "PBEsol+U relaxation (60 atoms, 24 k-points, spin-polarised, 12 steps): 3.5 min on 16 vCPUs (Intel Xeon).", "PBEsol+U single point with band energies, 2 runs (60 atoms, 48 k-points, spin-polarised): 4.0 min (bands at 73 k-points) and 6.3 min (bands at 83 k-points) on 16 vCPUs (Intel Xeon).", "PBEsol+U DFPT Γ-point phonons, permittivity and Born charges with their ground state (60 atoms, 48 k-points, further k-points of its own for the field's response, spin-polarised): 4.5 h on 16 vCPUs (Intel Xeon).", "PBEsol+U single point with Berry-phase polarisation, 8 runs (60 atoms, 160 k-points, spin-polarised): 4.0 to 11 min each on 16 vCPUs (Intel Xeon), summing to 54 min.", "PBEsol+U single point with Berry-phase polarisation (60 atoms, 160 k-points, spin-polarised): 6.5 min on 32 vCPUs (Intel Xeon).", "Together these used 391 vCPU-hours."]}}